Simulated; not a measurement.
{"series": "A molecule breaks one of a surface atom's bonds (the etchant: CH₃F; the proton's relay: none; the surface: α-cristobalite SiO₂(101) with 4.9 single silanols per nm²; the site: 1; the atom's end groups: F; the atom's bonds to the solid: 3; the kind of bond: one to the solid)", "what_changes": "the atom's replaced neighbours, and where an atom has unlike bonds the one that breaks", "about": "These values are gathered from the members' own records, and the series may have further members that aren't given here. A pair of members is compared in the methods that have both. The methods disagree on it if two put it in opposite orders, each by more than any stated margin, and it's otherwise too close to tell if one is within that margin. Signs are counted likewise. A percentage is null where the mean size is within the margin. Agreement between methods doesn't show that they're right.", "quantities": [{"quantity": "the barrier from the lowest earlier minimum on the surface to the saddle, in eV", "methods_and_checks": [{"for": ["1 CH₂, bond to *CH₂ (a back bond)", "1 NH, bond to *NH (a back bond)", "2 CH₂, bond to *CH₂ (a back bond)", "2 NH, bond to *NH (a back bond)", "3 NH, bond to *NH (a back bond)"], "about": "Plane-wave PAW DFT on slabs in the DFT code, with no zero-point terms. A learned potential proposed the structures, r²SCAN+rVV10 converged them, and any other method is a single point on those. Where 17 saddles from the same search were set against experiments, mostly for small molecules on silicon and metals, r²SCAN+rVV10's energy from the gas was off by 0.38 eV on average (70% of their mean size), and too low in 16. Against seven measured activation energies of eliminations from silanes, halodisilanes and germanes in the gas, r²SCAN+rVV10 with zero-point terms was off by 0.18 eV on average (8%), and missed our mark on the changes between like reactions (0.28 eV off, or about 100% of their mean size). On those molecules ωB97M-V (7%) and CCSD(T) (5%) met our marks. The highest step of one atom's removal didn't predict the measured activation energies of eight whole etches of Si and SiO₂, and missed our mark. Three of those, all by halogens or their atoms, had a stage for which no path to a stable product was found, and the other five were off by 0.8 eV on average (about 80%). RPBE has no dispersion term, so can put a state that dispersion binds, as it does a large adsorbed molecule, far too high. The methods' agreement is therefore also counted without it. A value “on a cluster” is a hybrid's on the slab, corrected to the named method on a cluster that is cut from it, and so isn't independent of that hybrid's."}, {"for": ["1 S, bond to *O (a back bond)"], "about": "Plane-wave PAW DFT on slabs in the DFT code, with no zero-point terms. A learned potential proposed the structures, r²SCAN+rVV10 converged them, and any other method is a single point on those. Where 17 saddles from the same search were set against experiments, mostly for small molecules on silicon and metals, r²SCAN+rVV10's energy from the gas was off by 0.38 eV on average (70% of their mean size), and too low in 16. Against seven measured activation energies of eliminations from silanes, halodisilanes and germanes in the gas, r²SCAN+rVV10 with zero-point terms was off by 0.18 eV on average (8%), and missed our mark on the changes between like reactions (0.28 eV off, or about 100% of their mean size). On those molecules ωB97M-V (7%) and CCSD(T) (5%) met our marks. The highest step of one atom's removal didn't predict the measured activation energies of eight whole etches of Si and SiO₂, and missed our mark. Three of those, all by halogens or their atoms, had a stage for which no path to a stable product was found, and the other five were off by 0.8 eV on average (about 80%). RPBE has no dispersion term, so can put a state that dispersion binds, as it does a large adsorbed molecule, far too high. The methods' agreement is therefore also counted without it."}], "members": [{"member": "1 CH₂, bond to *CH₂ (a back bond)", "note": "Its own record lists a doubt. The path's end has C114 on the far side of C85 from the bond that parted.", "r²SCAN+rVV10": 3.28, "CCSD(T) on a cluster": 3.64, "HSE06-D3(BJ)": 3.6, "rev-vdW-DF2": 3.18, "RPBE": 3.48, "ωB97M-V": 3.56}, {"member": "1 NH, bond to *NH (a back bond)", "note": "The bond may stay as a dative one, so this is an addition across it.", "r²SCAN+rVV10": 2.62, "CCSD(T) on a cluster": 2.93, "HSE06-D3(BJ)": 2.93, "rev-vdW-DF2": 2.53, "RPBE": 2.86, "ωB97M-V": 2.84}, {"member": "1 S, bond to *O (a back bond)", "note": "No path was found."}, {"member": "2 CH₂, bond to *CH₂ (a back bond)", "r²SCAN+rVV10": 3.44, "CCSD(T) on a cluster": 3.72, "HSE06-D3(BJ)": 3.73, "rev-vdW-DF2": 3.37, "RPBE": 3.79, "ωB97M-V": 3.65}, {"member": "2 NH, bond to *NH (a back bond)", "note": "Its own record lists a doubt. DFT also followed a path whose top lies 0.31 eV lower. It was passed over for a side reaction or for its product, so there may be an easier way.", "r²SCAN+rVV10": 3.0, "CCSD(T) on a cluster": 3.27, "HSE06-D3(BJ)": 3.3, "rev-vdW-DF2": 2.91, "RPBE": 3.2, "ωB97M-V": 3.21}, {"member": "3 NH, bond to *NH (a back bond)", "r²SCAN+rVV10": 2.59, "CCSD(T) on a cluster": 2.87, "HSE06-D3(BJ)": 2.91, "rev-vdW-DF2": 2.48, "RPBE": 2.85, "ωB97M-V": 2.83}], "agreement": {"margin": 0.03, "all methods but CCSD(T) on a cluster and RPBE": {"on_each_member's_sign": {"agree": 5, "disagree": 0}, "on_each_pair's_order": {"agree": 9, "disagree": 0, "too_close_to_tell": 1}}, "all methods": {"on_each_member's_sign": {"agree": 5, "disagree": 0}, "on_each_pair's_order": {"agree": 9, "disagree": 0, "too_close_to_tell": 1}}, "HSE06-D3(BJ) against r²SCAN+rVV10": {"on_each_member's_sign": {"agree": 5, "disagree": 0}, "on_each_pair's_order": {"agree": 9, "disagree": 0, "too_close_to_tell": 1}, "mean_difference": 0.308, "mean_absolute_difference_as_percent_of_the_mean_size": 10.3, "mean_absolute_difference_in_changes_between_members_as_percent_of_their_mean_size": 3.4}, "rev-vdW-DF2 against r²SCAN+rVV10": {"on_each_member's_sign": {"agree": 5, "disagree": 0}, "on_each_pair's_order": {"agree": 9, "disagree": 0, "too_close_to_tell": 1}, "mean_difference": -0.092, "mean_absolute_difference_as_percent_of_the_mean_size": 3.1, "mean_absolute_difference_in_changes_between_members_as_percent_of_their_mean_size": 3.8}, "ωB97M-V against r²SCAN+rVV10": {"on_each_member's_sign": {"agree": 5, "disagree": 0}, "on_each_pair's_order": {"agree": 9, "disagree": 0, "too_close_to_tell": 1}, "mean_difference": 0.232, "mean_absolute_difference_as_percent_of_the_mean_size": 7.8, "mean_absolute_difference_in_changes_between_members_as_percent_of_their_mean_size": 7.2}, "CCSD(T) on a cluster against r²SCAN+rVV10": {"on_each_member's_sign": {"agree": 5, "disagree": 0}, "on_each_pair's_order": {"agree": 9, "disagree": 0, "too_close_to_tell": 1}, "mean_difference": 0.3, "mean_absolute_difference_as_percent_of_the_mean_size": 10.0, "mean_absolute_difference_in_changes_between_members_as_percent_of_their_mean_size": 8.9}, "RPBE against r²SCAN+rVV10": {"on_each_member's_sign": {"agree": 5, "disagree": 0}, "on_each_pair's_order": {"agree": 9, "disagree": 0, "too_close_to_tell": 1}, "mean_difference": 0.25, "mean_absolute_difference_as_percent_of_the_mean_size": 8.4, "mean_absolute_difference_in_changes_between_members_as_percent_of_their_mean_size": 15.3}}}, {"quantity": "the largest rise on the whole way from the reactants to the products, any desorption included, in eV", "methods_and_checks": [{"for": ["1 CH₂, bond to *CH₂ (a back bond)", "1 NH, bond to *NH (a back bond)", "2 CH₂, bond to *CH₂ (a back bond)", "2 NH, bond to *NH (a back bond)", "3 NH, bond to *NH (a back bond)"], "about": "Plane-wave PAW DFT on slabs in the DFT code, with no zero-point terms. A learned potential proposed the structures, r²SCAN+rVV10 converged them, and any other method is a single point on those. Where 17 saddles from the same search were set against experiments, mostly for small molecules on silicon and metals, r²SCAN+rVV10's energy from the gas was off by 0.38 eV on average (70% of their mean size), and too low in 16. Against seven measured activation energies of eliminations from silanes, halodisilanes and germanes in the gas, r²SCAN+rVV10 with zero-point terms was off by 0.18 eV on average (8%), and missed our mark on the changes between like reactions (0.28 eV off, or about 100% of their mean size). On those molecules ωB97M-V (7%) and CCSD(T) (5%) met our marks. The highest step of one atom's removal didn't predict the measured activation energies of eight whole etches of Si and SiO₂, and missed our mark. Three of those, all by halogens or their atoms, had a stage for which no path to a stable product was found, and the other five were off by 0.8 eV on average (about 80%). RPBE has no dispersion term, so can put a state that dispersion binds, as it does a large adsorbed molecule, far too high. The methods' agreement is therefore also counted without it. A value “on a cluster” is a hybrid's on the slab, corrected to the named method on a cluster that is cut from it, and so isn't independent of that hybrid's."}, {"for": ["1 S, bond to *O (a back bond)"], "about": "Plane-wave PAW DFT on slabs in the DFT code, with no zero-point terms. A learned potential proposed the structures, r²SCAN+rVV10 converged them, and any other method is a single point on those. Where 17 saddles from the same search were set against experiments, mostly for small molecules on silicon and metals, r²SCAN+rVV10's energy from the gas was off by 0.38 eV on average (70% of their mean size), and too low in 16. Against seven measured activation energies of eliminations from silanes, halodisilanes and germanes in the gas, r²SCAN+rVV10 with zero-point terms was off by 0.18 eV on average (8%), and missed our mark on the changes between like reactions (0.28 eV off, or about 100% of their mean size). On those molecules ωB97M-V (7%) and CCSD(T) (5%) met our marks. The highest step of one atom's removal didn't predict the measured activation energies of eight whole etches of Si and SiO₂, and missed our mark. Three of those, all by halogens or their atoms, had a stage for which no path to a stable product was found, and the other five were off by 0.8 eV on average (about 80%). RPBE has no dispersion term, so can put a state that dispersion binds, as it does a large adsorbed molecule, far too high. The methods' agreement is therefore also counted without it."}], "members": [{"member": "1 CH₂, bond to *CH₂ (a back bond)", "note": "Its own record lists a doubt. The path's end has C114 on the far side of C85 from the bond that parted.", "r²SCAN+rVV10": 3.28, "CCSD(T) on a cluster": 3.64, "HSE06-D3(BJ)": 3.6, "rev-vdW-DF2": 3.18, "RPBE": 3.48, "ωB97M-V": 3.56}, {"member": "1 NH, bond to *NH (a back bond)", "note": "The bond may stay as a dative one, so this is an addition across it.", "r²SCAN+rVV10": 2.62, "CCSD(T) on a cluster": 2.93, "HSE06-D3(BJ)": 2.93, "rev-vdW-DF2": 2.53, "RPBE": 2.86, "ωB97M-V": 2.84}, {"member": "1 S, bond to *O (a back bond)", "note": "No path was found."}, {"member": "2 CH₂, bond to *CH₂ (a back bond)", "r²SCAN+rVV10": 3.44, "CCSD(T) on a cluster": 3.72, "HSE06-D3(BJ)": 3.73, "rev-vdW-DF2": 3.37, "RPBE": 3.79, "ωB97M-V": 3.65}, {"member": "2 NH, bond to *NH (a back bond)", "note": "Its own record lists a doubt.", "r²SCAN+rVV10": 3.0, "CCSD(T) on a cluster": 3.27, "HSE06-D3(BJ)": 3.3, "rev-vdW-DF2": 2.91, "RPBE": 3.2, "ωB97M-V": 3.21}, {"member": "3 NH, bond to *NH (a back bond)", "r²SCAN+rVV10": 2.59, "CCSD(T) on a cluster": 2.87, "HSE06-D3(BJ)": 2.91, "rev-vdW-DF2": 2.48, "RPBE": 2.85, "ωB97M-V": 2.83}], "agreement": {"margin": 0.03, "all methods but CCSD(T) on a cluster and RPBE": {"on_each_member's_sign": {"agree": 5, "disagree": 0}, "on_each_pair's_order": {"agree": 9, "disagree": 0, "too_close_to_tell": 1}}, "all methods": {"on_each_member's_sign": {"agree": 5, "disagree": 0}, "on_each_pair's_order": {"agree": 9, "disagree": 0, "too_close_to_tell": 1}}, "HSE06-D3(BJ) against r²SCAN+rVV10": {"on_each_member's_sign": {"agree": 5, "disagree": 0}, "on_each_pair's_order": {"agree": 9, "disagree": 0, "too_close_to_tell": 1}, "mean_difference": 0.308, "mean_absolute_difference_as_percent_of_the_mean_size": 10.3, "mean_absolute_difference_in_changes_between_members_as_percent_of_their_mean_size": 3.4}, "rev-vdW-DF2 against r²SCAN+rVV10": {"on_each_member's_sign": {"agree": 5, "disagree": 0}, "on_each_pair's_order": {"agree": 9, "disagree": 0, "too_close_to_tell": 1}, "mean_difference": -0.092, "mean_absolute_difference_as_percent_of_the_mean_size": 3.1, "mean_absolute_difference_in_changes_between_members_as_percent_of_their_mean_size": 3.8}, "ωB97M-V against r²SCAN+rVV10": {"on_each_member's_sign": {"agree": 5, "disagree": 0}, "on_each_pair's_order": {"agree": 9, "disagree": 0, "too_close_to_tell": 1}, "mean_difference": 0.232, "mean_absolute_difference_as_percent_of_the_mean_size": 7.8, "mean_absolute_difference_in_changes_between_members_as_percent_of_their_mean_size": 7.2}, "CCSD(T) on a cluster against r²SCAN+rVV10": {"on_each_member's_sign": {"agree": 5, "disagree": 0}, "on_each_pair's_order": {"agree": 9, "disagree": 0, "too_close_to_tell": 1}, "mean_difference": 0.3, "mean_absolute_difference_as_percent_of_the_mean_size": 10.0, "mean_absolute_difference_in_changes_between_members_as_percent_of_their_mean_size": 8.9}, "RPBE against r²SCAN+rVV10": {"on_each_member's_sign": {"agree": 5, "disagree": 0}, "on_each_pair's_order": {"agree": 9, "disagree": 0, "too_close_to_tell": 1}, "mean_difference": 0.25, "mean_absolute_difference_as_percent_of_the_mean_size": 8.4, "mean_absolute_difference_in_changes_between_members_as_percent_of_their_mean_size": 15.3}}}, {"quantity": "the saddle's energy from the gas, in eV", "methods_and_checks": [{"for": ["1 CH₂, bond to *CH₂ (a back bond)", "1 NH, bond to *NH (a back bond)", "2 CH₂, bond to *CH₂ (a back bond)", "2 NH, bond to *NH (a back bond)", "3 NH, bond to *NH (a back bond)"], "about": "Plane-wave PAW DFT on slabs in the DFT code, with no zero-point terms. A learned potential proposed the structures, r²SCAN+rVV10 converged them, and any other method is a single point on those. Where 17 saddles from the same search were set against experiments, mostly for small molecules on silicon and metals, r²SCAN+rVV10's energy from the gas was off by 0.38 eV on average (70% of their mean size), and too low in 16. Against seven measured activation energies of eliminations from silanes, halodisilanes and germanes in the gas, r²SCAN+rVV10 with zero-point terms was off by 0.18 eV on average (8%), and missed our mark on the changes between like reactions (0.28 eV off, or about 100% of their mean size). On those molecules ωB97M-V (7%) and CCSD(T) (5%) met our marks. The highest step of one atom's removal didn't predict the measured activation energies of eight whole etches of Si and SiO₂, and missed our mark. Three of those, all by halogens or their atoms, had a stage for which no path to a stable product was found, and the other five were off by 0.8 eV on average (about 80%). RPBE has no dispersion term, so can put a state that dispersion binds, as it does a large adsorbed molecule, far too high. The methods' agreement is therefore also counted without it. A value “on a cluster” is a hybrid's on the slab, corrected to the named method on a cluster that is cut from it, and so isn't independent of that hybrid's."}, {"for": ["1 S, bond to *O (a back bond)"], "about": "Plane-wave PAW DFT on slabs in the DFT code, with no zero-point terms. A learned potential proposed the structures, r²SCAN+rVV10 converged them, and any other method is a single point on those. Where 17 saddles from the same search were set against experiments, mostly for small molecules on silicon and metals, r²SCAN+rVV10's energy from the gas was off by 0.38 eV on average (70% of their mean size), and too low in 16. Against seven measured activation energies of eliminations from silanes, halodisilanes and germanes in the gas, r²SCAN+rVV10 with zero-point terms was off by 0.18 eV on average (8%), and missed our mark on the changes between like reactions (0.28 eV off, or about 100% of their mean size). On those molecules ωB97M-V (7%) and CCSD(T) (5%) met our marks. The highest step of one atom's removal didn't predict the measured activation energies of eight whole etches of Si and SiO₂, and missed our mark. Three of those, all by halogens or their atoms, had a stage for which no path to a stable product was found, and the other five were off by 0.8 eV on average (about 80%). RPBE has no dispersion term, so can put a state that dispersion binds, as it does a large adsorbed molecule, far too high. The methods' agreement is therefore also counted without it."}], "members": [{"member": "1 CH₂, bond to *CH₂ (a back bond)", "note": "Its own record lists a doubt. The path's end has C114 on the far side of C85 from the bond that parted.", "r²SCAN+rVV10": 2.85, "CCSD(T) on a cluster": 3.22, "HSE06-D3(BJ)": 3.2, "rev-vdW-DF2": 2.79, "RPBE": 3.41, "ωB97M-V": 3.13}, {"member": "1 NH, bond to *NH (a back bond)", "note": "The bond may stay as a dative one, so this is an addition across it.", "r²SCAN+rVV10": 2.17, "CCSD(T) on a cluster": 2.49, "HSE06-D3(BJ)": 2.52, "rev-vdW-DF2": 2.12, "RPBE": 2.8, "ωB97M-V": 2.4}, {"member": "1 S, bond to *O (a back bond)", "note": "No path was found."}, {"member": "2 CH₂, bond to *CH₂ (a back bond)", "r²SCAN+rVV10": 3.01, "CCSD(T) on a cluster": 3.29, "HSE06-D3(BJ)": 3.31, "rev-vdW-DF2": 2.98, "RPBE": 3.67, "ωB97M-V": 3.22}, {"member": "2 NH, bond to *NH (a back bond)", "note": "Its own record lists a doubt.", "r²SCAN+rVV10": 2.51, "CCSD(T) on a cluster": 2.79, "HSE06-D3(BJ)": 2.83, "rev-vdW-DF2": 2.47, "RPBE": 3.09, "ωB97M-V": 2.73}, {"member": "3 NH, bond to *NH (a back bond)", "r²SCAN+rVV10": 2.2, "CCSD(T) on a cluster": 2.5, "HSE06-D3(BJ)": 2.56, "rev-vdW-DF2": 2.15, "RPBE": 2.85, "ωB97M-V": 2.45}], "agreement": {"margin": 0.03, "all methods but CCSD(T) on a cluster and RPBE": {"on_each_member's_sign": {"agree": 5, "disagree": 0}, "on_each_pair's_order": {"agree": 9, "disagree": 0, "too_close_to_tell": 1}}, "all methods": {"on_each_member's_sign": {"agree": 5, "disagree": 0}, "on_each_pair's_order": {"agree": 9, "disagree": 0, "too_close_to_tell": 1}}, "HSE06-D3(BJ) against r²SCAN+rVV10": {"on_each_member's_sign": {"agree": 5, "disagree": 0}, "on_each_pair's_order": {"agree": 9, "disagree": 0, "too_close_to_tell": 1}, "mean_difference": 0.336, "mean_absolute_difference_as_percent_of_the_mean_size": 13.2, "mean_absolute_difference_in_changes_between_members_as_percent_of_their_mean_size": 6.4}, "rev-vdW-DF2 against r²SCAN+rVV10": {"on_each_member's_sign": {"agree": 5, "disagree": 0}, "on_each_pair's_order": {"agree": 9, "disagree": 0, "too_close_to_tell": 1}, "mean_difference": -0.046, "mean_absolute_difference_as_percent_of_the_mean_size": 1.8, "mean_absolute_difference_in_changes_between_members_as_percent_of_their_mean_size": 3.0}, "ωB97M-V against r²SCAN+rVV10": {"on_each_member's_sign": {"agree": 5, "disagree": 0}, "on_each_pair's_order": {"agree": 9, "disagree": 0, "too_close_to_tell": 1}, "mean_difference": 0.238, "mean_absolute_difference_as_percent_of_the_mean_size": 9.3, "mean_absolute_difference_in_changes_between_members_as_percent_of_their_mean_size": 7.3}, "CCSD(T) on a cluster against r²SCAN+rVV10": {"on_each_member's_sign": {"agree": 5, "disagree": 0}, "on_each_pair's_order": {"agree": 9, "disagree": 0, "too_close_to_tell": 1}, "mean_difference": 0.31, "mean_absolute_difference_as_percent_of_the_mean_size": 12.2, "mean_absolute_difference_in_changes_between_members_as_percent_of_their_mean_size": 9.4}, "RPBE against r²SCAN+rVV10": {"on_each_member's_sign": {"agree": 5, "disagree": 0}, "on_each_pair's_order": {"agree": 9, "disagree": 0, "too_close_to_tell": 1}, "mean_difference": 0.616, "mean_absolute_difference_as_percent_of_the_mean_size": 24.2, "mean_absolute_difference_in_changes_between_members_as_percent_of_their_mean_size": 11.6}}}, {"quantity": "the adsorption energy, in eV", "methods_and_checks": ["Plane-wave PAW DFT on slabs in the DFT code, with no zero-point terms. A learned potential proposed the structures, r²SCAN+rVV10 converged them, and any other method is a single point on those. Where 17 saddles from the same search were set against experiments, mostly for small molecules on silicon and metals, r²SCAN+rVV10's energy from the gas was off by 0.38 eV on average (70% of their mean size), and too low in 16. Against seven measured activation energies of eliminations from silanes, halodisilanes and germanes in the gas, r²SCAN+rVV10 with zero-point terms was off by 0.18 eV on average (8%), and missed our mark on the changes between like reactions (0.28 eV off, or about 100% of their mean size). On those molecules ωB97M-V (7%) and CCSD(T) (5%) met our marks. The highest step of one atom's removal didn't predict the measured activation energies of eight whole etches of Si and SiO₂, and missed our mark. Three of those, all by halogens or their atoms, had a stage for which no path to a stable product was found, and the other five were off by 0.8 eV on average (about 80%). RPBE has no dispersion term, so can put a state that dispersion binds, as it does a large adsorbed molecule, far too high. The methods' agreement is therefore also counted without it. A value “on a cluster” is a hybrid's on the slab, corrected to the named method on a cluster that is cut from it, and so isn't independent of that hybrid's."], "members": [{"member": "1 CH₂, bond to *CH₂ (a back bond)", "note": "Its own record lists a doubt. The path's end has C114 on the far side of C85 from the bond that parted.", "r²SCAN+rVV10": -0.43, "CCSD(T) on a cluster": -0.43, "HSE06-D3(BJ)": -0.4, "rev-vdW-DF2": -0.39, "RPBE": -0.06, "ωB97M-V": -0.42}, {"member": "1 NH, bond to *NH (a back bond)", "note": "The bond may stay as a dative one, so this is an addition across it.", "r²SCAN+rVV10": -0.45, "CCSD(T) on a cluster": -0.44, "HSE06-D3(BJ)": -0.41, "rev-vdW-DF2": -0.41, "RPBE": -0.06, "ωB97M-V": -0.44}, {"member": "2 CH₂, bond to *CH₂ (a back bond)", "r²SCAN+rVV10": -0.43, "CCSD(T) on a cluster": -0.43, "HSE06-D3(BJ)": -0.42, "rev-vdW-DF2": -0.4, "RPBE": -0.12, "ωB97M-V": -0.43}, {"member": "2 NH, bond to *NH (a back bond)", "note": "Its own record lists a doubt.", "r²SCAN+rVV10": -0.48, "CCSD(T) on a cluster": -0.47, "HSE06-D3(BJ)": -0.47, "rev-vdW-DF2": -0.44, "RPBE": -0.11, "ωB97M-V": -0.48}, {"member": "3 NH, bond to *NH (a back bond)", "r²SCAN+rVV10": -0.39, "CCSD(T) on a cluster": -0.38, "HSE06-D3(BJ)": -0.35, "rev-vdW-DF2": -0.33, "RPBE": -0.01, "ωB97M-V": -0.38}], "agreement": {"margin": 0.03, "all methods but CCSD(T) on a cluster and RPBE": {"on_each_member's_sign": {"agree": 5, "disagree": 0}, "on_each_pair's_order": {"agree": 6, "disagree": 0, "too_close_to_tell": 4}}, "all methods": {"on_each_member's_sign": {"agree": 4, "disagree": 0, "too_close_to_tell": 1}, "on_each_pair's_order": {"agree": 5, "disagree": 0, "too_close_to_tell": 5}}, "HSE06-D3(BJ) against r²SCAN+rVV10": {"on_each_member's_sign": {"agree": 5, "disagree": 0}, "on_each_pair's_order": {"agree": 6, "disagree": 0, "too_close_to_tell": 4}, "mean_difference": 0.026, "mean_absolute_difference_as_percent_of_the_mean_size": 6.0, "mean_absolute_difference_in_changes_between_members_as_percent_of_their_mean_size": 45.0}, "rev-vdW-DF2 against r²SCAN+rVV10": {"on_each_member's_sign": {"agree": 5, "disagree": 0}, "on_each_pair's_order": {"agree": 6, "disagree": 0, "too_close_to_tell": 4}, "mean_difference": 0.042, "mean_absolute_difference_as_percent_of_the_mean_size": 9.6, "mean_absolute_difference_in_changes_between_members_as_percent_of_their_mean_size": 30.0}, "ωB97M-V against r²SCAN+rVV10": {"on_each_member's_sign": {"agree": 5, "disagree": 0}, "on_each_pair's_order": {"agree": 6, "disagree": 0, "too_close_to_tell": 4}, "mean_difference": 0.006, "mean_absolute_difference_as_percent_of_the_mean_size": 1.4, "mean_absolute_difference_in_changes_between_members_as_percent_of_their_mean_size": 15.0}, "CCSD(T) on a cluster against r²SCAN+rVV10": {"on_each_member's_sign": {"agree": 5, "disagree": 0}, "on_each_pair's_order": {"agree": 6, "disagree": 0, "too_close_to_tell": 4}, "mean_difference": 0.006, "mean_absolute_difference_as_percent_of_the_mean_size": 1.4, "mean_absolute_difference_in_changes_between_members_as_percent_of_their_mean_size": 15.0}, "RPBE against r²SCAN+rVV10": {"on_each_member's_sign": {"agree": 4, "disagree": 0, "too_close_to_tell": 1}, "on_each_pair's_order": {"agree": 5, "disagree": 0, "too_close_to_tell": 5}, "mean_difference": 0.364, "mean_absolute_difference_as_percent_of_the_mean_size": 83.5, "mean_absolute_difference_in_changes_between_members_as_percent_of_their_mean_size": 85.0}}}, {"quantity": "the reaction energy, in eV", "methods_and_checks": [{"for": ["1 CH₂, bond to *CH₂ (a back bond)", "1 NH, bond to *NH (a back bond)", "2 CH₂, bond to *CH₂ (a back bond)", "2 NH, bond to *NH (a back bond)", "3 NH, bond to *NH (a back bond)"], "about": "Plane-wave PAW DFT on slabs in the DFT code, with no zero-point terms. A learned potential proposed the structures, r²SCAN+rVV10 converged them, and any other method is a single point on those. Where 17 saddles from the same search were set against experiments, mostly for small molecules on silicon and metals, r²SCAN+rVV10's energy from the gas was off by 0.38 eV on average (70% of their mean size), and too low in 16. Against seven measured activation energies of eliminations from silanes, halodisilanes and germanes in the gas, r²SCAN+rVV10 with zero-point terms was off by 0.18 eV on average (8%), and missed our mark on the changes between like reactions (0.28 eV off, or about 100% of their mean size). On those molecules ωB97M-V (7%) and CCSD(T) (5%) met our marks. The highest step of one atom's removal didn't predict the measured activation energies of eight whole etches of Si and SiO₂, and missed our mark. Three of those, all by halogens or their atoms, had a stage for which no path to a stable product was found, and the other five were off by 0.8 eV on average (about 80%). RPBE has no dispersion term, so can put a state that dispersion binds, as it does a large adsorbed molecule, far too high. The methods' agreement is therefore also counted without it. A value “on a cluster” is a hybrid's on the slab, corrected to the named method on a cluster that is cut from it, and so isn't independent of that hybrid's."}, {"for": ["1 S, bond to *O (a back bond)"], "about": "Plane-wave PAW DFT on slabs in the DFT code, with no zero-point terms. A learned potential proposed the structures, r²SCAN+rVV10 converged them, and any other method is a single point on those. Where 17 saddles from the same search were set against experiments, mostly for small molecules on silicon and metals, r²SCAN+rVV10's energy from the gas was off by 0.38 eV on average (70% of their mean size), and too low in 16. Against seven measured activation energies of eliminations from silanes, halodisilanes and germanes in the gas, r²SCAN+rVV10 with zero-point terms was off by 0.18 eV on average (8%), and missed our mark on the changes between like reactions (0.28 eV off, or about 100% of their mean size). On those molecules ωB97M-V (7%) and CCSD(T) (5%) met our marks. The highest step of one atom's removal didn't predict the measured activation energies of eight whole etches of Si and SiO₂, and missed our mark. Three of those, all by halogens or their atoms, had a stage for which no path to a stable product was found, and the other five were off by 0.8 eV on average (about 80%). RPBE has no dispersion term, so can put a state that dispersion binds, as it does a large adsorbed molecule, far too high. The methods' agreement is therefore also counted without it."}], "members": [{"member": "1 CH₂, bond to *CH₂ (a back bond)", "note": "The path's end has C114 on the far side of C85 from the bond that parted."}, {"member": "1 NH, bond to *NH (a back bond)", "note": "The bond may stay as a dative one, so this is an addition across it. It's to the lowest product found. The path's own is -0.58 eV in r²SCAN+rVV10. ", "r²SCAN+rVV10": -0.65, "CCSD(T) on a cluster": -0.59, "HSE06-D3(BJ)": -0.5, "rev-vdW-DF2": -0.48, "RPBE": 0.29, "ωB97M-V": -0.59}, {"member": "1 S, bond to *O (a back bond)", "r²SCAN+rVV10": 0.31, "HSE06-D3(BJ)": 0.47, "rev-vdW-DF2": 0.46, "RPBE": 1.27, "ωB97M-V": 0.31}, {"member": "2 CH₂, bond to *CH₂ (a back bond)", "note": "It's to the lowest product found, which is at another bond or site than the path. The path's own is +1.17 eV in r²SCAN+rVV10.", "r²SCAN+rVV10": -1.4, "CCSD(T) on a cluster": -1.43, "HSE06-D3(BJ)": -1.21, "rev-vdW-DF2": -1.12, "RPBE": -0.3, "ωB97M-V": -1.34}, {"member": "2 NH, bond to *NH (a back bond)", "note": "Its own record lists a doubt. It's to the lowest product found, which is at another bond or site than the path. The path's own is +0.08 eV in r²SCAN+rVV10.", "r²SCAN+rVV10": -0.56, "CCSD(T) on a cluster": -0.54, "HSE06-D3(BJ)": -0.39, "rev-vdW-DF2": -0.33, "RPBE": 0.45, "ωB97M-V": -0.52}, {"member": "3 NH, bond to *NH (a back bond)", "r²SCAN+rVV10": -0.62, "CCSD(T) on a cluster": -0.58, "HSE06-D3(BJ)": -0.46, "rev-vdW-DF2": -0.41, "RPBE": 0.38, "ωB97M-V": -0.57}], "agreement": {"margin": 0.03, "all methods but CCSD(T) on a cluster and RPBE": {"on_each_member's_sign": {"agree": 5, "disagree": 0}, "on_each_pair's_order": {"agree": 9, "disagree": 0, "too_close_to_tell": 1}}, "all methods": {"on_each_member's_sign": {"agree": 2, "disagree": 3}, "on_each_pair's_order": {"agree": 9, "disagree": 0, "too_close_to_tell": 1}}, "HSE06-D3(BJ) against r²SCAN+rVV10": {"on_each_member's_sign": {"agree": 5, "disagree": 0}, "on_each_pair's_order": {"agree": 9, "disagree": 0, "too_close_to_tell": 1}, "mean_difference": 0.166, "mean_absolute_difference_as_percent_of_the_mean_size": 23.4, "mean_absolute_difference_in_changes_between_members_as_percent_of_their_mean_size": 2.6}, "rev-vdW-DF2 against r²SCAN+rVV10": {"on_each_member's_sign": {"agree": 5, "disagree": 0}, "on_each_pair's_order": {"agree": 9, "disagree": 0, "too_close_to_tell": 1}, "mean_difference": 0.208, "mean_absolute_difference_as_percent_of_the_mean_size": 29.4, "mean_absolute_difference_in_changes_between_members_as_percent_of_their_mean_size": 9.1}, "ωB97M-V against r²SCAN+rVV10": {"on_each_member's_sign": {"agree": 5, "disagree": 0}, "on_each_pair's_order": {"agree": 9, "disagree": 0, "too_close_to_tell": 1}, "mean_difference": 0.042, "mean_absolute_difference_as_percent_of_the_mean_size": 5.9, "mean_absolute_difference_in_changes_between_members_as_percent_of_their_mean_size": 4.0}, "RPBE against r²SCAN+rVV10": {"on_each_member's_sign": {"agree": 2, "disagree": 3}, "on_each_pair's_order": {"agree": 9, "disagree": 0, "too_close_to_tell": 1}, "mean_difference": 1.0, "mean_absolute_difference_as_percent_of_the_mean_size": 141.5, "mean_absolute_difference_in_changes_between_members_as_percent_of_their_mean_size": 10.5}, "CCSD(T) on a cluster against r²SCAN+rVV10": {"on_each_member's_sign": {"agree": 4, "disagree": 0}, "on_each_pair's_order": {"agree": 5, "disagree": 0, "too_close_to_tell": 1}, "mean_difference": 0.0225, "mean_absolute_difference_as_percent_of_the_mean_size": 4.6, "mean_absolute_difference_in_changes_between_members_as_percent_of_their_mean_size": 11.4}}}]}